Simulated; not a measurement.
{"formula": "NdTbBr5", "space_group": "P2_1/m", "property": "magnetic ground state among collinear orders", "method": {"name": "r²SCAN+rVV10", "program": "our DFT code", "known_error": "On insulators without a U in our tests, it told rightly whether a magnet has a net moment or is an antiferromagnet in 124 of 135, missed measured ordered moments by 0.4 μB on average, and gave an order to 9 of 22 that really have none. Its competing phases and elements may have used any of our builds. Put on one zero, their energies agreed within 0.13 meV per atom in nine of ten, but about one magnetic run in fifty ended in another state."}, "notes": ["The moments are spins alone, and a site's is that within a sphere whose radius is about 0.4 of its atom's shortest bond.", "Nd and Tb are calculated as trivalent, with their 4f electrons held in the core, so those moments and levels are left out. Their PAW files are pslibrary's, regenerated with an added f projector that was set by agreement with VASP.", "Nd is really divalent in salts such as its diiodide, but is held trivalent here. This crystal's salt-forming anions can't take three electrons from each Nd, so it may really hold Nd²⁺, with another gap, volume and energy, or lie above a mixture that does."], "caution": "Some of these results are doubtful; see the notes after them.", "values": {"magnetic_order_without_4f_moments": "antiferromagnetic", "kind_of_order_is_decided_in_this_method": true, "net_moment_without_4f_moments_μB_per_formula_unit": 0.0, "site_moments_without_4f_moments_μB": {"Nd": [0.17, -0.17], "Tb": [0.16, -0.16]}, "list_of_orders": [{"order": "the ground state's order (spins opposed in none of the Nd–Nd pairs at 4.07 Å, none of the Tb–Tb pairs at 4.76 Å, all of the Nd–Nd pairs at 4.87 Å and all of the Nd–Tb pairs at 6.04 Å)", "energy_meV_per_magnetic_atom": -1.2}, {"order": "spins opposed in none of the Nd–Nd pairs at 4.07 Å, none of the Tb–Tb pairs at 4.76 Å, none of the Nd–Nd pairs at 4.87 Å and all of the Nd–Tb pairs at 6.04 Å", "energy_meV_per_magnetic_atom": -1.1}, {"order": "spins opposed in none of the Nd–Nd pairs at 4.07 Å, all of the Tb–Tb pairs at 4.76 Å, all of the Nd–Nd pairs at 4.87 Å and all of the Nd–Tb pairs at 6.04 Å", "energy_meV_per_magnetic_atom": -1.0}, {"order": "parallel spins", "energy_meV_per_magnetic_atom": 0}, {"order": "spins opposed in all of the Nd–Nd pairs at 4.07 Å and half at 4.87 Å (no moment on Tb)", "energy_meV_per_magnetic_atom": 5.6}]}, "structure": {"cell": {"a": 7.786, "b": 4.07, "c": 13.1, "beta": 89.66}, "sites": [["Nd", "2e", 0.0847, 0.25, 0.1608], ["Tb", "2e", 0.58, 0.25, 0.6571], ["Br", "2e", 0.1525, 0.25, 0.9278], ["Br", "2e", 0.3128, 0.25, 0.4886], ["Br", "2e", 0.656, 0.25, 0.2795], ["Br", "2e", 0.6403, 0.25, 0.8767], ["Br", "2e", 0.9513, 0.25, 0.674]], "relaxed_in": "r²SCAN+rVV10", "starting_structure": "a calculated one from the Alexandria database"}, "ground_state": {"method": "r²SCAN+rVV10", "program": "our DFT code", "energy_above_hull_meV_per_atom": 0}, "notes_on_the_results": {"notes": ["By their coarse meshes of k-points, the list's energies can be several meV off.", "Its only moments lie outside the 4f shells of Nd and Tb. The real crystal's order would be set by the 4f moments, which are left out.", "The crystal's strongest bonds, judged by their lengths, formed layers before its relaxation, and now form a three-dimensional network.", "Spins are parallel out to 4.76 Å, and opposed in all of the Nd–Nd pairs at 4.87 Å and in all of the Nd–Tb pairs at 6.04 Å. The spins form (1 0 −2) layers 2.5 Å apart, two up and two down.", "This is the lowest state found from 24 collinear starts. The list's distances and energies, per Nd or Tb atom, are from rougher runs with fewer k-points, on the structure relaxed from parallel spins. With the full k-points, and relaxed only where that promised a gain, this state lies 1.2 meV per Nd or Tb atom below parallel spins. Relaxing this order promised next to no gain, so its structure is the one to which the parallel start relaxed. The list leaves out further states, from −0.9 up."]}}